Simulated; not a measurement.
{"material": "amorphous Zr₇₀Al₃₀ oxide", "nominal_atomic_percent": {"Al": 10.53, "O": 64.91, "Zr": 24.56}, "how_its_cells_were_made": "The learned potential PET-MAD-S 1.6 cooled 6 melts of about 98 atoms (starting temperature 3600 to 3900 K) at 80 to 87 K/ps, with its pressure corrected to DFT's, to 45% of their starting temperature, and then to 300 K in a few ps. VASP, in r²SCAN+rVV10 without spin, then relaxed each glass's atoms and volume at 0 K. Springs kept the hot anions from pairing. So fast a quench leaves more disorder than a real glass has, and the composition may really crystallise or unmix.", "cell": "Number 4 of 6. One cell's values scatter about the glass's.", "atoms_in_the_cell": {"Al": 10, "O": 63, "Zr": 24}, "structure": {"method": "A learned potential's quench, last relaxed in r²SCAN+rVV10 by our DFT code.", "cubic_cell_side_angstrom": 10.593, "positions_angstrom": {"Al": [[5.74, 1.07, 6.14], [3.25, 9.46, 9.66], [3.38, 4.36, 0.48], [5.58, 4.05, 5.21], [8.4, 3.46, 5.7], [8.17, 0.63, 5.26], [1.48, 10.05, 6.89], [2.02, 6.48, 8.88], [9.53, 8.59, 6.18], [0.57, 1.85, 8.97]], "O": [[0.56, 5.39, 2.28], [2.39, 8.08, 2.3], [9.07, 4.46, 4.37], [0.3, 10.48, 2.84], [1.66, 10.18, 10.26], [9.88, 0.65, 9.07], [9.99, 3.26, 9.02], [5.3, 9.87, 6.66], [2.86, 9.48, 7.91], [6.73, 5.5, 5.1], [4.64, 1.74, 7.4], [8.29, 4.13, 1.79], [4.08, 6.73, 5.1], [3.62, 2.77, 10.1], [5.85, 7.39, 7.59], [4.08, 0.02, 0.17], [8.69, 6.94, 2.89], [1.01, 2.23, 0.04], [2.93, 0.46, 2.71], [1.54, 1.19, 7.66], [0.25, 8.06, 3.82], [6.29, 3.53, 3.39], [5.78, 6.28, 2.49], [5.11, 8.93, 2.22], [1.58, 5.59, 4.71], [1.46, 2.92, 4.85], [8.6, 2.09, 0.5], [5.12, 4.71, 6.94], [0.6, 7.36, 9.44], [8.65, 1.27, 3.4], [4.26, 1.27, 5.01], [1.11, 5.59, 7.58], [9.36, 1.96, 5.68], [2.82, 3.63, 7.43], [7.48, 0.62, 7.06], [3.15, 5.67, 1.95], [10.58, 9.28, 7.42], [9.52, 6.82, 5.96], [6.91, 0.24, 9.64], [4.68, 5.06, 10.03], [0.44, 2.86, 2.53], [6.47, 7.42, 0.12], [9.17, 9.78, 4.91], [6.73, 2.77, 5.79], [8.21, 6.36, 8.75], [6.74, 3.15, 9.01], [7.88, 8.42, 6.73], [3.94, 9.11, 4.36], [5.98, 0.87, 1.81], [6.55, 0.34, 4.61], [7.88, 9.25, 1.46], [8.56, 8.79, 9.45], [3.8, 3.97, 4.81], [1.97, 5.25, 10.27], [5.1, 9.02, 9.35], [1.45, 0.41, 5.28], [1.96, 8.64, 5.77], [3.39, 6.73, 7.76], [10.27, 8.24, 0.99], [3.13, 3.16, 1.84], [9.74, 5.48, 10.58], [8.61, 4.54, 7.05], [3.09, 7.63, 10.13]], "Zr": [[7.35, 5.35, 3.12], [10.06, 3.59, 0.8], [8.07, 1.74, 9.1], [4.99, 6.91, 9.4], [7.39, 2.25, 2.24], [2.09, 4.11, 3.26], [2.8, 2.06, 6.18], [6.73, 9.46, 8.02], [9.34, 9.11, 2.8], [8.46, 7.26, 0.11], [4.82, 3.37, 8.52], [4.19, 7.24, 3.07], [2.96, 5.29, 6.28], [10.51, 9.35, 9.56], [1.86, 9.41, 3.81], [2.71, 1.33, 0.8], [4.86, 0.11, 3.41], [1.39, 6.82, 1.02], [6.03, 9.67, 0.59], [9.94, 5.22, 8.47], [7.48, 6.37, 6.81], [10.3, 6.12, 4.18], [0.09, 1.57, 4.07], [3.93, 8.4, 6.38]]}}, "density": {"method": "The volume that VASP's r²SCAN+rVV10 gave after the learned potential's quench.", "known_error": "It was 4% from the measured density (root mean square) in 45 oxide glasses and dense films.", "g_per_cm3": 4.84}, "thermal_conductivity": {"method": "Calculated by the harmonic theory of Allen and Feldman, in r²SCAN+rVV10 without spin, by our plane-wave PAW DFT code. That relaxed the cell's atoms again at its volume, to 0.003 eV/Å, and found its force constants by perturbation theory, at 500 eV and Γ. They were interpolated to 4×4×4 wavevectors, with the long-ranged forces of the Born charges. A mode's diffusivity sums its couplings to the others by the heat flux, and we gave that sum's delta function a Gaussian's standard deviation of 1.3 meV, which is four spacings of the lower half of the modes. The modes have Bose–Einstein statistics, and the structure is frozen at every temperature. Anharmonicity, the long free paths of sound waves, any electrons' heat and a film's interfaces are left out.", "known_error": "It usually reads low, and it failed its check on films. For about 55 bulk oxide glasses at room temperature, it gave a median 0.8 of the measured value, and 0.65 to 1.1 for eight in ten. About a quarter of those were measured as diffusivities, which we multiplied by our own heat capacities. For 19 oxide and nitride films the median was 0.8 too, but that range was 0.5 to 1.6, and it predicted the changes between one laboratory's films no better than assuming none. In–Zn and In–Ga–Zn oxides read 0.45 to 0.75, and no oxide of Hf or Zr could be checked. Other temperatures are nearly unchecked, and the cold values can be much lower still, as Si₃N₄'s was at 100 K.", "at_300_k_w_per_m_k": 1.03, "along_x_y_and_z_at_300_k_w_per_m_k": [1.02, 1.05, 1.01], "by_temperature_w_per_m_k": {"100 K": 0.462, "150 K": 0.674, "200 K": 0.832, "250 K": 0.946, "300 K": 1.03, "400 K": 1.13, "500 K": 1.19, "600 K": 1.22}}, "dielectric_response": {"method": "Perturbation theory in r²SCAN+rVV10 by our DFT code, on a shifted 2×2×2 mesh, with the ions' part from the harmonic modes at Γ. One soft mode can dominate that part in a cell.", "known_error": "These weren't themselves checked against measurements. In 356 oxide cells both constants were a median 2% above those of a method in VASP, whose static constant erred by about 25% against measured oxides. That one was 1.6 to 1.8 times too high for five of nine films with much La or Zr, and only 0.4 to 0.6 of the four highest measured constants, those of Nb₂O₅, SrTa₂O₆, LaLuO₃ and a bismuth borate.", "electronic_dielectric_constant": 4.18, "static_dielectric_constant": 18.7, "mean_born_charges_e": {"Al": 2.99, "O": -2.41, "Zr": 5.07}}, "run_times": ["r²SCAN+rVV10 relaxation, perturbation theory with a field and Allen–Feldman sums in our DFT code (97 atoms): 430 s on 16 vCPUs (AMD EPYC)."]}